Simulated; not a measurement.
{"material": "amorphous Sn₇₆In₂₄ oxide", "family": "amorphous oxide semiconductors", "design": {"base": "Sn", "second": "In", "second_percent": 24, "third": null, "third_percent": 0, "fourth": null, "fourth_percent": 0}, "nominal_atomic_percent": {"In": 8.33, "O": 65.28, "Sn": 26.39}, "method": "One cell of this glass, which learned potentials quenched from the melt and DFT then relaxed. One cell's values scatter about the glass's. Springs kept the hot anions from pairing. So fast a quench leaves more disorder than a real glass has, and the composition may really crystallise or unmix. VASP then calculated the cells in r²SCAN+rVV10 at one k-point, without spin. A cell counts as relaxed if no force is over 0.15 eV/Å. A learned potential proposes how the ions follow a strain or a field, and directions in which it slides are pinned. That can leave one cell's modulus a fifth too high. The moduli are Voigt's averages, an upper bound. Neighbours are counted within 1.32 times the cation's usual distance to its three nearest anions, and their means are over the cations. The mean bond length averages each kind of bond's median. The formation energy is from the elements' crystals and molecules, whose runs had their own cutoff and k-meshes, with no correction. The electrons' responses are plain r²SCAN's. ε∞ is from our DFT code, by perturbation theory on a 3×3×3 mesh, with the cells as VASP had relaxed them. The ions' part of κ is VASP's, with Born charges from a finite field at one k-point. The spectrum is VASP's, of independent electrons on a 3×3×3 mesh, with the empty bands raised by HSE06's shift. Tauc's line is fitted where α is 30,000 to 200,000 per cm, and no gap is given where it ends well below the cells' lowest transitions. The index is at 633 nm, from our DFT code's ε∞, with that spectrum's dispersion.", "check_against_measurements": {"summary": "Against measurements on dense films and bulk glasses of oxides and oxynitrides, this method's mean error, and its root-mean-square error in a change, were: density 1% low and 5% (45 cases); Young's modulus 18% low and 21% (29 cases); index 1% high and 3% (34 cases); dielectric constant κ 3% low and 37% (76 cases); Tauc gap 13% low and 23% (31 cases, and 1 with no value). Over amorphous materials of all sorts, they were 1% high and 2% for 50 bond lengths, and 1% high and 13% for 53 coordination numbers. No formation energy or thermal conductivity was compared. Those cases had ε∞ from VASP's finite field at one k-point, so the index and κ with our DFT code's ε∞ haven't been compared with measurements.", "properties": {"density": {"bar": "met", "least_change_taken_as_resolved": "12%"}, "Young's modulus": {"bar": "missed, with an error in a change of 21% (23% among films), against a bar of 11% and 64% for predicting no change", "least_change_taken_as_resolved": "26%"}, "refractive index": {"bar": "missed, with an error in a change of 4.1% among films, against a bar of 3.5% and 19% for predicting no change", "least_change_taken_as_resolved": "7%"}, "dielectric constant κ": {"bar": "missed, with an error in a change of 37% (45% among films), against a bar of 15% and 90% for predicting no change", "least_change_taken_as_resolved": "57%"}, "mean bond length": {"bar": "missed, with an error in a change of 2.7% among films, against a bar of 2% and 22% for predicting no change", "least_change_taken_as_resolved": "4%"}, "mean coordination number": {"bar": "missed, with an error in a change of 13% (15% among films), against a bar of 10% and 69% for predicting no change", "least_change_taken_as_resolved": "17%"}}}, "atoms_in_the_cell": {"In": 8, "O": 64, "Sn": 26}, "density_g_per_cm3": 6.797, "youngs_modulus_gpa": 144.329, "mean_coordination": 5.941, "mean_bond_length_angstrom": 2.098, "formation_energy_ev_per_atom": -1.765, "static_dielectric_constant": 15.728, "refractive_index": 2.175, "tauc_gap_ev": 2.05, "bulk_modulus_gpa": 138.404, "shear_modulus_gpa": 54.414, "electronic_dielectric_constant": 4.498, "hse06_gap_between_levels_at_gamma_ev": 1.699, "failures": [], "structure_from_the_learned_potential": {"cubic_cell_side_angstrom": 10.732, "positions_angstrom": {"In": [[10.12, 3.208, 5.528], [7.423, 4.644, 3.083], [9.693, 8.23, 9.301], [9.94, 1.135, 9.8], [1.623, 2.282, 0.935], [6.782, 6.575, 8.746], [5.97, 8.672, 4.096], [4.737, 1.731, 6.669]], "O": [[4.732, 8.191, 2.567], [9.972, 6.285, 6.039], [9.984, 3.882, 7.557], [6.801, 7.92, 5.801], [6.298, 6.018, 4.097], [4.839, 6.119, 7.878], [4.192, 7.551, 5.269], [2.556, 5.064, 9.552], [10.461, 8.178, 0.529], [5.631, 3.417, 2.812], [6.9, 10.497, 3.86], [1.916, 9.902, 5.403], [4.449, 4.255, 6.202], [3.588, 5.237, 3.721], [8.284, 2.276, 9.284], [10.583, 8.646, 7.128], [0.124, 6.488, 8.613], [10.26, 1.957, 1.079], [3.242, 1.456, 10.589], [7.349, 8.423, 2.36], [2.558, 8.044, 7.693], [7.935, 3.659, 1.137], [5.194, 6.897, 10.167], [0.984, 10.655, 10.215], [9.169, 6.121, 2.172], [1.478, 1.087, 2.653], [7.967, 8.159, 8.033], [0.007, 4.897, 10.703], [1.558, 6.93, 4.888], [6.455, 1.29, 1.132], [6.464, 0.203, 7.016], [5.072, 8.839, 8.138], [10.228, 9.978, 2.244], [4.442, 10.22, 4.941], [1.799, 4.97, 6.938], [3.448, 0.172, 7.57], [1.107, 6.549, 2.444], [2.511, 4.022, 1.483], [0.463, 0.865, 7.78], [4.979, 3.847, 10.552], [8.742, 10.177, 9.43], [7.702, 4.79, 9.452], [8.068, 7.143, 10.552], [5.737, 0.926, 9.505], [3.528, 6.397, 1.406], [8.48, 2.27, 6.421], [3.429, 9.506, 0.001], [0.916, 4.135, 4.416], [9.616, 7.829, 4.1], [6.06, 2.023, 5.071], [3.128, 2.034, 5.022], [6.272, 5.687, 1.511], [8.322, 1.8, 3.599], [5.957, 3.16, 8.157], [2.256, 9.127, 2.734], [1.951, 7.571, 10.422], [0.944, 2.616, 9.583], [9.144, 4.486, 4.2], [4.324, 0.642, 2.444], [7.289, 5.414, 6.902], [6.125, 9.383, 10.718], [8.986, 10.022, 5.764], [10.688, 1.263, 4.856], [3.224, 2.701, 7.931]], "Sn": [[7.628, 0.761, 5.463], [1.466, 9.267, 0.868], [4.486, 4.659, 1.767], [2.764, 4.044, 5.152], [1.742, 5.774, 0.672], [8.774, 5.295, 0.372], [2.229, 1.129, 8.832], [8.765, 7.933, 6.047], [10.077, 1.098, 2.873], [2.85, 0.259, 3.868], [3.738, 9.199, 6.503], [3.002, 7.214, 3.362], [6.684, 2.716, 10.41], [7.935, 3.665, 7.748], [4.243, 4.287, 8.585], [6.78, 10.025, 8.785], [0.743, 4.495, 8.716], [1.039, 6.919, 6.848], [5.565, 5.973, 5.879], [10.565, 5.957, 3.996], [9.262, 8.223, 2.16], [3.691, 7.938, 9.409], [0.187, 10.467, 6.202], [4.787, 0.212, 0.436], [6.114, 1.494, 3.1], [6.056, 7.631, 1.091]]}}, "structure_relaxed_by_dft": {"cubic_cell_side_angstrom": 10.71, "positions_angstrom": {"In": [[10.114, 3.208, 5.531], [7.409, 4.585, 3.084], [9.685, 8.225, 9.287], [9.919, 1.143, 9.769], [1.622, 2.284, 0.94], [6.764, 6.573, 8.726], [5.967, 8.662, 4.09], [4.731, 1.734, 6.661]], "O": [[4.726, 8.174, 2.561], [9.952, 6.269, 6.031], [9.956, 3.879, 7.555], [6.779, 7.893, 5.796], [6.296, 5.972, 4.088], [4.806, 6.11, 7.866], [4.181, 7.532, 5.262], [2.553, 5.064, 9.53], [10.444, 8.171, 0.536], [5.597, 3.389, 2.787], [6.905, 10.475, 3.848], [1.912, 9.879, 5.39], [4.444, 4.241, 6.184], [3.584, 5.234, 3.709], [8.259, 2.268, 9.257], [10.576, 8.636, 7.121], [0.122, 6.473, 8.6], [10.235, 1.953, 1.068], [3.23, 1.44, 10.578], [7.339, 8.399, 2.368], [2.554, 8.023, 7.674], [7.929, 3.636, 1.135], [5.187, 6.864, 10.154], [0.973, 10.612, 10.166], [9.163, 6.11, 2.176], [1.47, 1.087, 2.651], [7.96, 8.142, 8.017], [10.709, 4.888, 10.684], [1.557, 6.917, 4.876], [6.459, 1.271, 1.129], [6.449, 0.202, 6.998], [5.072, 8.811, 8.121], [10.173, 9.971, 2.261], [4.443, 10.203, 4.93], [1.789, 4.949, 6.918], [3.441, 0.167, 7.556], [1.101, 6.538, 2.439], [2.509, 4.019, 1.473], [0.466, 0.89, 7.745], [4.97, 3.837, 10.535], [8.727, 10.165, 9.409], [7.678, 4.787, 9.437], [8.052, 7.143, 10.544], [5.715, 0.928, 9.479], [3.518, 6.399, 1.392], [8.46, 2.271, 6.405], [3.43, 9.476, 10.685], [0.92, 4.126, 4.389], [9.598, 7.82, 4.104], [6.038, 2.024, 5.054], [3.117, 2.029, 5.012], [6.275, 5.667, 1.51], [8.288, 1.829, 3.575], [5.94, 3.153, 8.129], [2.246, 9.112, 2.72], [1.939, 7.553, 10.386], [0.943, 2.613, 9.566], [9.127, 4.477, 4.207], [4.32, 0.62, 2.44], [7.271, 5.408, 6.887], [6.122, 9.357, 10.694], [8.958, 10.003, 5.767], [10.65, 1.261, 4.845], [3.206, 2.697, 7.919]], "Sn": [[7.61, 0.769, 5.452], [1.479, 9.246, 0.847], [4.476, 4.661, 1.761], [2.761, 4.041, 5.139], [1.729, 5.766, 0.669], [8.747, 5.289, 0.379], [2.227, 1.125, 8.817], [8.745, 7.915, 6.039], [10.043, 1.113, 2.864], [2.842, 0.263, 3.863], [3.743, 9.178, 6.493], [2.996, 7.209, 3.356], [6.671, 2.706, 10.398], [7.911, 3.662, 7.732], [4.237, 4.275, 8.581], [6.769, 10.007, 8.765], [0.742, 4.486, 8.701], [1.04, 6.904, 6.835], [5.55, 5.96, 5.863], [10.543, 5.945, 3.986], [9.248, 8.207, 2.163], [3.688, 7.891, 9.381], [0.184, 10.448, 6.188], [4.78, 0.201, 0.434], [6.105, 1.48, 3.089], [6.053, 7.611, 1.091]]}}, "run_times": ["r²SCAN response to a field in our DFT code, 4 runs (98 atoms): 26 to 35 s each on one H100."]}